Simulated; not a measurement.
{"material": "P6₃/mmc VP(10-10) on I4/mmm TiAl₃(001)", "family": "joints between two conductors", "design": {"substrate": "TiAl3", "film": "VP", "fit": 1}, "method": "One abrupt interface between two stoichiometric slabs in vacuum, at 0 K, with the film strained to the substrate. Indices are on the axes of each space group's standard setting. Each crystal was relaxed beforehand in r²SCAN+rVV10 in VASP. The learned potential PET-MAD ranked its faces and endings, and with D3 chose the arrangement, and but for magnetic metals and some other magnets set the film's thinning and inner displacements and each slab's far face, which DFT holds as they are. r²SCAN+rVV10 in our DFT code (PAW, 480 eV, dipole correction) relaxed up to 6 Å on each side of the interface, and the same atoms of each slab alone, for up to three pairs of endings. The values are those of the pair with the highest work of separation less the cost of its two cuts, which is the potential's less what the bare slabs gain in DFT.", "check_against_measurements": {"summary": "The works were compared with published values for 30 pairs. The 6 pairs of solid elements, whose values rest on estimated surface energies, were 0.27 J/m² off (root mean square), but the 24 of a metal on a carbide, nitride or boride, mostly measured as liquid drops and then raised by 28% (the median by which the solid metals' calculated surface energies exceed their liquids' measured surface tensions), were 1.3 J/m² too high on average, and their differences hardly beat predicting none (1.15 against 1.26 J/m²). The work functions of 41 faces, nearly all of elements, were 0.31 eV off, and 0.11 eV too low on average. Works between other compounds, and the distance, are unchecked. About a fifth of the library was added after this comparison: most of its magnets, ordered alloys and semimetals, every crystal of over 24 atoms, and those with Pr, Nd or a noble gas.", "properties": {"work of separation": {"bar": "missed, with an error in a change of 1.18 J/m², against a bar of 0.45 and 1.44 for predicting no change", "least_change_taken_as_resolved": "1.45 J/m²"}, "contact potential": {"bar": "missed, with an error in a change of 0.41 eV, against a bar of 0.30 and 0.82 for predicting no change", "least_change_taken_as_resolved": "0.45 eV"}}}, "warnings": ["Nothing tests how far the two crystals would react in time, or whether this interface could be grown. Other faces, endings or oxygen contents can give very different values."], "substrate": {"formula": "TiAl3", "space_group": "I4/mmm", "lattice_lengths_A": [3.816, 3.816, 8.548], "face": "(001)", "cells_in_the_ending": 1, "outer_planes_before_relaxing": "TiAl, Al₂ at 2.1 Å", "on_the_relaxed_bare_face": "each element's outermost atom lies at a depth of 0.0 Å for Al and 0.1 Å for Ti", "bare_work_function_eV": 4.35}, "film": {"formula": "VP", "space_group": "P6_3/mmc", "lattice_lengths_A": [3.137, 3.137, 6.195], "face": "(10-10)", "cells_in_the_ending": 1, "outer_planes_before_relaxing": "P, V₂ at 0.9 Å, P at 1.8 Å, P at 2.7 Å", "on_the_relaxed_bare_face": "each element's outermost atom lies at a depth of 0.0 Å for P and 1.1 Å for V", "note": "The lattice lengths are the unstrained crystal's, and the bare levels the strained film's.", "bare_work_function_eV": 4.94}, "fit": "4 cells of VP(10-10) on 5 of TiAl₃(001), with [2-423] along [120], in 72.8 Å² and 140 atoms; the film is strained by −2.6% and −3.9% in the plane and +3.0% along its normal", "values": {"work_of_separation_J_per_m2": 3.29, "shortest_distance_across_A": 2.35, "contact_potential_eV": 0.59}, "standard_errors": {}, "definitions": {"work_of_separation_J_per_m2": "The energy to part the interface into two relaxed slabs, with the film still strained.", "shortest_distance_across_A": "The shortest distance between an atom of the substrate and one of the film.", "contact_potential_eV": "The film's work function less the substrate's, on the bare faces that join."}, "search": ["the learned potential PET-MAD, with D3's dispersion, relaxed 32 placings of 2 pairs of endings, and has a work of separation of 3.36 J/m² for this one", "TiAl₃ ends, before relaxing and in one cell of its face, in TiAl, Al₂ at 2.1 Å", "VP ends, before relaxing and in one cell of its face, in P, V₂ at 0.9 Å, P at 1.8 Å, P at 2.7 Å"], "other_endings": ["in the same DFT with TiAl₃ ending in Al₂, TiAl at 2.1 Å, which ranks 1.26 J/m² behind: contact potential +0.71 eV and work of separation 2.01 J/m², with a bare work function of 4.23 eV for TiAl₃ and P–Al nearest across (its joined cell's furthest atom, of Al, moved 0.66 Å)"], "bonding": "shortest distance across 2.35 Å (P–Ti, the film's atom first); contacts within 1.17 times their covalent radii and 0.7 Å of both atoms' shortest: P–Ti 11.0 per nm² at 2.35–2.71 Å, P–Al 8.2 per nm² at 2.45–2.64 Å, V–Al 11.0 per nm² at 2.65–3.00 Å, V–Ti 8.2 per nm² at 2.76–3.00 Å", "structure": {"cell_A": [[3.816, 7.631, 0.0], [-7.631, 3.816, 0.0], [0.0, 0.0, 38.4]], "symbols": "Al Al Ti Al Al Al Ti Al Al Al Ti Al Al Al Ti Al Al Al Ti Al Al Al Ti Al Al Al Ti Al Al Al Ti Al Al Al Ti Al Al Al Ti Al Al Al Ti Al Al Al Ti Al Al Al Ti Al Al Al Ti Al Al Al Ti Al P V V P P V V P P V V P P V V P P V V P P V V P P V V P P V V P P V V P P V V P P V V P P V V P P V V P P V V P P V V P P V V P P V V P P V V P P V V P P V V P", "substrate_atoms": 60, "positions_from_the_learned_potential_A": [[-1.91, 7.63, 6.59], [0.0, 5.72, 6.59], [0.0, 7.63, 8.63], [-1.91, 5.72, 8.68], [-0.0, 5.72, 10.77], [-1.91, 7.63, 10.77], [-1.9, 5.72, 12.89], [-0.0, 7.64, 12.89], [-1.89, 7.66, 15.01], [-0.0, 5.72, 14.98], [-3.77, 3.91, 17.09], [-1.86, 5.8, 16.93], [-5.73, 3.82, 6.59], [-3.82, 1.91, 6.59], [-3.81, 3.81, 8.63], [-1.91, 9.54, 8.68], [-0.0, 9.54, 10.77], [-5.72, 3.82, 10.77], [-1.9, 9.54, 12.9], [-3.83, 3.81, 12.9], [-5.73, 3.81, 15.07], [-0.04, 9.53, 15.05], [-3.82, 7.63, 16.99], [-1.77, 9.65, 17.7], [1.91, 3.82, 6.59], [-3.82, 5.72, 6.59], [-3.81, 7.63, 8.63], [-5.72, 5.72, 8.68], [-3.82, 5.72, 10.77], [1.91, 3.82, 10.77], [-5.73, 5.72, 12.9], [-3.82, 7.63, 12.88], [1.89, 3.79, 15.02], [-3.85, 5.74, 14.95], [3.77, 7.54, 17.1], [-5.86, 5.63, 17.66], [1.91, 7.63, 6.59], [-3.82, 9.54, 6.59], [-3.81, 11.45, 8.63], [1.91, 5.72, 8.68], [-3.82, 9.54, 10.77], [1.91, 7.63, 10.77], [1.9, 5.72, 12.89], [-7.62, 3.82, 12.9], [1.9, 7.61, 14.97], [-3.79, 9.52, 14.95], [-0.06, 3.88, 17.38], [1.85, 5.65, 16.93], [-1.91, 3.82, 6.59], [0.0, 1.91, 6.59], [0.0, 3.81, 8.63], [-1.91, 1.91, 8.68], [-0.0, 1.91, 10.77], [-1.91, 3.82, 10.77], [-1.91, 1.91, 12.9], [0.0, 3.81, 12.89], [-1.91, 3.84, 14.97], [0.04, 1.91, 15.05], [0.06, 7.57, 17.37], [-1.91, 1.91, 16.87], [0.46, 4.29, 31.81], [-1.37, 5.27, 30.67], [1.34, 6.17, 30.67], [-4.31, 9.06, 29.89], [-0.02, 5.72, 28.89], [-0.99, 3.8, 27.99], [1.91, 4.77, 27.99], [-3.83, 7.63, 27.03], [0.46, 4.29, 26.18], [-1.45, 5.24, 25.22], [1.41, 6.2, 25.22], [-4.31, 9.06, 24.25], [-0.02, 5.72, 23.4], [-0.96, 3.81, 22.45], [1.89, 4.77, 22.44], [-3.83, 7.63, 21.48], [0.45, 4.27, 20.6], [-1.46, 5.28, 19.74], [1.43, 6.15, 19.74], [-4.17, 9.19, 18.72], [-6.22, 5.24, 31.81], [-0.41, 2.4, 30.67], [-5.34, 7.12, 30.67], [-3.35, 6.19, 29.89], [0.94, 2.86, 28.89], [-0.03, 0.94, 27.99], [-4.77, 5.72, 27.99], [-2.88, 4.76, 27.03], [-6.22, 5.24, 26.18], [-0.49, 2.38, 25.22], [-5.26, 7.15, 25.22], [-3.36, 6.2, 24.25], [0.94, 2.86, 23.4], [-0.01, 0.96, 22.45], [-4.78, 5.72, 22.46], [-2.87, 4.76, 21.51], [-6.16, 5.28, 20.62], [-0.46, 2.3, 19.72], [-5.26, 7.26, 19.7], [-3.48, 6.07, 18.72], [-1.45, 10.01, 31.81], [-3.27, 10.99, 30.67], [-4.39, 4.26, 30.67], [-2.4, 3.33, 29.89], [-5.74, 3.81, 28.89], [-2.9, 9.53, 27.99], [-3.82, 2.86, 27.99], [-1.92, 1.9, 27.03], [-1.45, 10.01, 26.18], [-3.36, 10.97, 25.22], [-4.31, 4.29, 25.22], [-2.4, 3.33, 24.25], [-5.74, 3.81, 23.4], [-2.88, 9.53, 22.46], [-3.84, 2.84, 22.45], [-1.92, 1.9, 21.49], [-1.51, 9.97, 20.62], [-3.38, 11.04, 19.8], [-4.28, 4.21, 19.79], [-2.25, 3.35, 18.79], [-0.49, 7.15, 31.81], [-2.32, 8.13, 30.67], [0.38, 9.03, 30.67], [2.37, 8.1, 29.89], [-0.97, 8.58, 28.89], [-1.94, 6.67, 27.99], [0.95, 7.63, 27.99], [2.85, 6.67, 27.03], [-0.49, 7.15, 26.18], [-2.4, 8.1, 25.22], [0.46, 9.06, 25.22], [2.37, 8.1, 24.25], [-0.98, 8.58, 23.4], [-1.92, 6.67, 22.44], [0.92, 7.63, 22.45], [2.83, 6.68, 21.52], [-0.47, 7.17, 20.6], [-2.41, 8.0, 19.71], [0.43, 9.14, 19.71], [2.23, 8.09, 18.79]], "relaxed_positions_A": [[-1.91, 7.63, 6.59], [0.0, 5.72, 6.59], [0.0, 7.63, 8.63], [-1.91, 5.72, 8.68], [-0.0, 5.72, 10.77], [-1.91, 7.63, 10.77], [-1.9, 5.72, 12.88], [-0.01, 7.64, 12.88], [-1.89, 7.67, 15.0], [-0.0, 5.72, 14.95], [-3.74, 3.94, 17.11], [-1.84, 5.83, 16.9], [-5.73, 3.82, 6.59], [-3.82, 1.91, 6.59], [-3.81, 3.81, 8.63], [-1.91, 9.54, 8.68], [-0.0, 9.54, 10.77], [-5.72, 3.82, 10.77], [-1.9, 9.54, 12.9], [-3.83, 3.82, 12.89], [-5.72, 3.82, 15.08], [-0.04, 9.54, 15.03], [-3.82, 7.63, 17.0], [-1.75, 9.67, 17.79], [1.91, 3.82, 6.59], [-3.82, 5.72, 6.59], [-3.81, 7.63, 8.63], [-5.72, 5.72, 8.68], [-3.82, 5.72, 10.77], [1.91, 3.82, 10.77], [-5.74, 5.72, 12.9], [-3.82, 7.63, 12.89], [1.89, 3.78, 15.0], [-3.84, 5.74, 14.96], [3.74, 7.51, 17.11], [-5.89, 5.6, 17.77], [1.91, 7.63, 6.59], [-3.82, 9.54, 6.59], [-3.81, 11.45, 8.63], [1.91, 5.72, 8.68], [-3.82, 9.54, 10.77], [1.91, 7.63, 10.77], [1.89, 5.73, 12.88], [-7.62, 3.81, 12.89], [1.9, 7.61, 14.97], [-3.79, 9.53, 14.96], [-0.08, 3.88, 17.44], [1.84, 5.62, 16.9], [-1.91, 3.82, 6.59], [0.0, 1.91, 6.59], [0.0, 3.81, 8.63], [-1.91, 1.91, 8.68], [-0.0, 1.91, 10.77], [-1.91, 3.82, 10.77], [-1.91, 1.91, 12.91], [0.0, 3.8, 12.88], [-1.91, 3.84, 14.97], [0.04, 1.9, 15.03], [0.08, 7.57, 17.43], [-1.91, 1.91, 16.85], [0.47, 4.29, 31.9], [-1.36, 5.27, 30.75], [1.34, 6.17, 30.75], [-4.3, 9.06, 29.97], [-0.01, 5.72, 28.98], [-0.98, 3.8, 28.08], [1.91, 4.77, 28.08], [-3.83, 7.63, 27.11], [0.47, 4.29, 26.27], [-1.44, 5.24, 25.3], [1.42, 6.2, 25.3], [-4.3, 9.06, 24.34], [-0.01, 5.72, 23.46], [-0.95, 3.81, 22.48], [1.89, 4.77, 22.47], [-3.83, 7.63, 21.53], [0.45, 4.29, 20.62], [-1.46, 5.27, 19.7], [1.44, 6.17, 19.71], [-4.16, 9.18, 18.74], [-6.21, 5.24, 31.9], [-0.41, 2.4, 30.75], [-5.33, 7.12, 30.75], [-3.35, 6.19, 29.97], [0.94, 2.86, 28.98], [-0.03, 0.94, 28.08], [-4.76, 5.72, 28.08], [-2.87, 4.76, 27.11], [-6.21, 5.24, 26.27], [-0.49, 2.38, 25.3], [-5.26, 7.15, 25.3], [-3.35, 6.2, 24.34], [0.95, 2.86, 23.46], [-0.01, 0.96, 22.5], [-4.77, 5.72, 22.51], [-2.86, 4.75, 21.54], [-6.16, 5.29, 20.67], [-0.45, 2.3, 19.75], [-5.25, 7.26, 19.73], [-3.49, 6.07, 18.74], [-1.44, 10.01, 31.9], [-3.27, 10.99, 30.75], [-4.38, 4.26, 30.75], [-2.39, 3.33, 29.97], [-5.73, 3.81, 28.98], [-2.89, 9.53, 28.08], [-3.81, 2.86, 28.08], [-1.92, 1.9, 27.11], [-1.44, 10.01, 26.27], [-3.35, 10.97, 25.3], [-4.3, 4.29, 25.3], [-2.4, 3.33, 24.34], [-5.73, 3.81, 23.46], [-2.88, 9.53, 22.51], [-3.83, 2.84, 22.5], [-1.92, 1.9, 21.55], [-1.49, 9.97, 20.67], [-3.37, 11.04, 19.81], [-4.29, 4.21, 19.8], [-2.27, 3.32, 18.83], [-0.49, 7.15, 31.9], [-2.31, 8.13, 30.75], [0.39, 9.03, 30.75], [2.38, 8.1, 29.97], [-0.96, 8.58, 28.98], [-1.93, 6.67, 28.08], [0.96, 7.63, 28.08], [2.85, 6.67, 27.11], [-0.49, 7.15, 26.27], [-2.4, 8.1, 25.3], [0.47, 9.06, 25.3], [2.37, 8.1, 24.34], [-0.97, 8.57, 23.46], [-1.91, 6.66, 22.47], [0.93, 7.63, 22.48], [2.84, 6.68, 21.54], [-0.47, 7.15, 20.63], [-2.4, 7.99, 19.73], [0.43, 9.13, 19.75], [2.25, 8.12, 18.82]], "largest_force_eV_per_A": 0.019}, "run_times": ["structure search with the learned potential PET-MAD and D3 (140 atoms): 226 s on 16 vCPUs (AMD EPYC).", "r²SCAN+rVV10 relaxation of a slab in our DFT code, 5 runs (60 to 140 atoms): 20 to 197 s each on 16 vCPUs (AMD EPYC, Intel Xeon).", "r²SCAN+rVV10 single point of a slab in our DFT code, 5 runs (60 to 140 atoms): 59 to 205 s each on 16 vCPUs (AMD EPYC, Intel Xeon)."]}